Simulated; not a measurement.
{"formula": "Lu4Hf3O12", "space_group": "P-1", "property": "spin–orbit splittings at the band edges", "method": {"name": "r²SCAN with spin–orbit coupling", "program": "dft", "known_error": "In our tests on 11 semiconductors with no atom heavier than tellurium, r²SCAN's split-off energies were typically 5% under the measured ones (in Carrier and Wei, arXiv:cond-mat/0403409), while its gaps are usually too narrow, and its spin splittings have had only one test against measurement (Sakano et al., arXiv:1205.3005)."}, "notes": ["The bands, and so the gap, were made self-consistent with spin–orbit coupling, with no atom moved.", "The crystal has an inversion, which with time reversal keeps every level twofold, so no band's spins are split.", "r²SCAN puts lutetium's filled 4f level too high, so it may form the valence top here or mix into it, where a real crystal's doesn't.", "Coordinates of k are in the reciprocal axes of the conventional cell.", "The remaining notes are on the crystal's structure and ground state.", "The gap in r²SCAN is typically 20 to 30% too narrow, by our tests.", "With spin–orbit coupling a gap in r²SCAN is usually too narrow, so it needn't be nearer the real one than the gap without."], "caution": "The crystal's structure or ground state is in some doubt; see the notes after the results.", "structure": {"cell": {"a": 6.264, "b": 6.342, "c": 12.571, "alpha": 99.37, "beta": 99.27, "gamma": 99.38}, "sites": [["Lu", "2i", 0.1112, 0.1346, 0.403], ["Lu", "2i", 0.1888, 0.3897, 0.6822], ["Lu", "2i", 0.2014, 0.3893, 0.1817], ["Lu", "2i", 0.3584, 0.6904, 0.9468], ["Hf", "2i", 0.1084, 0.143, 0.9059], ["Hf", "2i", 0.3536, 0.6744, 0.4468], ["Hf", "2i", 0.4931, 0.9942, 0.7478], ["O", "2i", 0.0701, 0.4158, 0.8419], ["O", "2i", 0.0694, 0.8314, 0.9626], ["O", "2i", 0.0886, 0.8195, 0.4623], ["O", "2i", 0.0898, 0.4306, 0.3424], ["O", "2i", 0.1787, 0.0564, 0.7146], ["O", "2i", 0.1824, 0.0387, 0.2037], ["O", "2i", 0.3141, 0.4085, 0.0309], ["O", "2i", 0.3267, 0.4248, 0.5357], ["O", "2i", 0.4216, 0.6944, 0.2908], ["O", "2i", 0.4246, 0.681, 0.7783], ["O", "2i", 0.4279, 0.0813, 0.9066], ["O", "2i", 0.4662, 0.1081, 0.4113]], "relaxed_in": "r²SCAN", "starting_structure": "a calculated one from the Materials Project"}, "values": {"r²SCAN_gap_without_the_coupling_eV": 4.9, "r²SCAN_gap_with_the_coupling_eV": 4.76, "valence_top_at": "near k = (0.25, 0.25, −0.29)", "conduction_bottom_at": "Γ", "valence_spin_splitting_meV": 0, "valence_spin_splitting_coefficient_α_eV_Å": 0, "conduction_spin_splitting_meV": 0, "conduction_spin_splitting_coefficient_α_eV_Å": 0}, "ground_state": {"method": "r²SCAN", "program": "dft", "energy_above_hull_meV_per_atom": 0, "magnetic_order": "none"}, "notes_on_the_results": {"notes": ["Without the coupling, neither edge is a threefold level that lies clear of the other bands, so no split-off energy is given.", "The remaining notes are on the crystal's structure and ground state.", "The ground state's band edges weren't searched for again with spin–orbit coupling, so its gap with that may be too wide."]}, "run_times": {"this_property": ["r²SCAN+SOC single point with band energies (38 atoms, 24 k-points, with a search for the band edges over many further k-points): 77 s on 16 vCPUs (AMD EPYC)."]}}